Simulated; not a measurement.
{"formula": "CrV2S4", "space_group": "C2/m", "property": "electric field gradients and quadrupole couplings", "method": {"name": "r²SCAN", "program": "dft", "known_error": "In our tests on 74 crystals, none a known magnet or with a U, 83 quadrupole couplings lay typically 10% from the measured ones, but small ones can be far off, and in four salts with nearly degenerate d orbitals Fe's Mössbauer splittings were mostly 1.6 to 3 times too large."}, "notes": ["The gradients are for atoms at rest. Vzz is the tensor's principal value of largest size. A coupling is the size of eQVzz/h, for the isotope's tabulated quadrupole moment Q (Stone, IAEA, INDC(NDS)-0833, 2021). A site's number counts its element's sites in the structure's order.", "The gradients are those of the magnetic state, whose order, uneven filling of the orbitals or slight distortion can give a site a gradient or an asymmetry that the structure's symmetry forbids. Where it makes a site's atoms differ, the largest is given. An NQR line leaves out the hyperfine field of that order, which would split it.", "The remaining notes are on the crystal's structure and ground state.", "r²SCAN can give a metal moments that are too large, or that the real one lacks, and can choose the wrong order."], "caution": "Some of these results are doubtful; see the notes after them.", "values": {"sites": {"Cr": {"Vzz_1e21_V_per_m2": 1.92, "asymmetry": 0.6, "isotope": "53Cr", "quadrupole_coupling_size_MHz": 6.97, "highest_NQR_line_MHz": 3.69}, "V": {"Vzz_1e21_V_per_m2": -3.38, "asymmetry": 0.63, "Vzz_axis": "towards a neighbouring S", "isotope": "51V", "quadrupole_coupling_size_MHz": 4.25, "highest_NQR_line_MHz": 0.874}, "S1": {"Vzz_1e21_V_per_m2": 3.09, "asymmetry": 0.6, "isotope": "33S", "quadrupole_coupling_size_MHz": 5.18, "highest_NQR_line_MHz": 2.74}, "S2": {"Vzz_1e21_V_per_m2": -3.44, "asymmetry": 0.17, "isotope": "33S", "quadrupole_coupling_size_MHz": 5.78, "highest_NQR_line_MHz": 2.9}}}, "structure": {"cell": {"a": 12.551, "b": 3.399, "c": 6.001, "beta": 116.35}, "sites": [["Cr", "2a", 0, 0, 0], ["V", "4i", 0.2615, 0, 0.2997], ["S", "4i", 0.1137, 0, 0.4436], ["S", "4i", 0.3672, 0, 0.0262]], "relaxed_in": "r²SCAN", "starting_structure": "a calculated one from the Materials Project"}, "ground_state": {"method": "r²SCAN", "program": "dft", "energy_above_hull_meV_per_atom": 16, "magnetic_order": "antiferromagnetic"}, "notes_on_the_results": {"notes": ["By Löwdin's projections, V's d orbitals hold 3.78 electrons, and dxy + dx²−y² − (dxz + dyz)/2 − dz² is −0.26, with z along the axis of Vzz. These counts move charge from anions to cations, so they compare only between sites with like neighbours, and to about 0.03 electron. A positive imbalance makes Vzz more positive, but uneven p orbitals, which aren't counted, often outweigh it.", "At Cr, S1 and S2, a coarser mesh of k-points may change the gradient by up to a quarter, or by 0.04 × 10²¹ V/m² where it is small.", "The remaining notes are on the crystal's structure and ground state.", "In its magnetic order, a distortion strains the crystal by up to 0.5% and shifts atoms by up to 0.02 Å, which is averaged out in the structure that is given.", "The ground state's bands, in r²SCAN, touch or overlap only slightly, and that functional can close a real gap."]}, "run_times": {"this_property": ["r²SCAN single point with electric field gradients, 2 runs (14 atoms, spin-polarised): 40 s (432 k-points) and 77 s (900 k-points) on 16 vCPUs (AMD EPYC).", "r²SCAN single point (14 atoms, 432 k-points, spin-polarised): 56 s on 16 vCPUs (AMD EPYC).", "Together these used 46 vCPU-minutes."]}}